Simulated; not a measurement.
{"material": "Zr(0001) on SrF₂(110) (fluorite structure)", "family": "metal films on oxides and halides", "design": {"metal": "Zr(0001)", "substrate": "SrF2(110)"}, "interface": "Zr(0001) on SrF₂(110) (fluorite structure)", "metal_structure": "hcp", "model": "A clean film on a clean face, at 0 K. It is strained to a common cell with at least six of its atoms to a layer, and never to a smaller one or a multiple of that, even where the two lattices match, so it usually meets the face at many different sites. The work of adhesion is the work to part them, or twice the metal's surface energy if that is less. The contact angle follows from it by the Young–Dupré equation.", "method": "r²SCAN+rVV10 with PAW at 450 eV, in the DFT code. The learned potential PET-MAD searched for the face's reconstruction and the film's placing, and DFT relaxed the lowest that it found, with the ceramic's lower half held and the film's outer layers rigid. There is no dipole correction. Each material's crystal and surface energy, and an insulator's band edges, were calculated once beforehand, and aren't among this design's timed runs.", "check_against_measurements": {"summary": "The work of adhesion was compared with published wetting, mostly read at second hand (Harding 1970, Ogino 1973, Li 1992, Gladkikh 2015, and others). Nearly all is of liquid drops, whose works were divided by 0.78, the median ratio of the liquids' measured tensions to the calculated surface energies. On 46 pairs, changes were 0.73 J/m² off, against 0.84 for predicting none, but changes of substrate alone were no better than predicting none, and Fe, Co and Ni on silica came out about 1 J/m² too low. So the least change is supported only for a change of metal. A single contact angle, fitted to all pairs, does better, at 0.60. Pairs that reacted in the laboratory were left out, though some are allowed here, such as Ti on MgO. The angle was not scored, and the height and the barrier are unchecked. Three pairs that were found later, on Y₂O₃ and BaTiO₃, were missed by 0.4 to 0.6 J/m², and leave those figures nearly as they are. Only 16 of the listed crystals were compared, so the rest are unchecked, as are films of Sb, Bi and compounds.", "properties": {"work of adhesion": {"bar": "missed, with an error in a change of 0.73 J/m² where at most 0.45 was allowed, and 73% of signs right where 80% were needed", "least_change_taken_as_resolved": "0.8 J/m²"}}, "failed": {"a work of adhesion's change between two substrates": "an error in a change of 0.68 J/m², against a bar of 0.45 and 0.60 for predicting no change"}}, "work_of_adhesion_J_per_m2": 0.84, "work_to_part_J_per_m2": 0.84, "work_to_part_before_sides_relax_J_per_m2": 1.37, "work_to_part_by_PET_MAD_J_per_m2": 0.8, "given_back_as_sides_relax_J_per_m2": {"film": 0.22, "ceramic": 0.31}, "contact_angle_degrees": 125, "metal_surface_energy_J_per_m2": 1.95, "ceramic_surface_energy_mean_of_both_faces_J_per_m2": 0.75, "first_layer_above_highest_ceramic_atom_angstrom": 2.52, "first_layer_to_nearest_ceramic_atom": {"Zr–F": {"least_angstrom": 2.16, "mean_angstrom": 3.29, "film_atoms": 10, "film_atoms_near_the_least": 4, "near_means_within_angstrom": 0.35}, "Zr–Sr": {"least_angstrom": 3.65, "mean_angstrom": 3.71, "film_atoms": 10, "film_atoms_near_the_least": 10, "near_means_within_angstrom": 0.35}}, "in_the_top_angstrom_of_a_cell_of_the_bare_face": "2 F and 1 Sr", "area_angstrom2": 93.9, "film_principal_strains": [0.0291, 0.0083], "angle_as_laid_between_film_shortest_in_plane_bond_and_face_shortest_repeat_degrees": 0.0, "k_mesh": [5, 2, 1], "electron_barrier_with_HSE06_edges_eV": 2.26, "ceramic_HSE06_gap_on_its_mesh_eV": 9.11, "barrier_range_over_the_middle_atoms_eV": 0.32, "barrier_definition": "The bulk's HSE06 conduction edge, lined up on the electrostatic potential at the slab's middle atoms, less the slab's r²SCAN+rVV10 Fermi level. The range is the span of those atoms' line-ups. That span is between single sites of a thin, relaxed slab, and isn't the mean's error. In 173 test designs the innermost atoms alone moved the mean by at most about 0.25 eV.", "bulk_HSE06_and_r2SCAN_edges_seconds_on_16_CPUs": 8, "structure_relaxed_by_PET_MAD": {"cell_angstrom": [[0.0, 5.763, 0.0], [-16.301, 0.0, 0.0], [0.0, 0.0, 30.119]], "elements": ["F", "F", "F", "F", "Sr", "Sr", "Sr", "Sr", "F", "F", "F", "F", "F", "F", "F", "F", "Sr", "Sr", "Sr", "Sr", "F", "F", "F", "F", "F", "F", "F", "F", "Sr", "Sr", "Sr", "Sr", "F", "F", "F", "F", "F", "F", "F", "F", "Sr", "Sr", "Sr", "Sr", "F", "F", "F", "F", "F", "F", "F", "F", "Sr", "Sr", "Sr", "Sr", "F", "F", "F", "F", "Zr", "Zr", "Zr", "Zr", "Zr", "Zr", "Zr", "Zr", "Zr", "Zr", "Zr", "Zr", "Zr", "Zr", "Zr", "Zr", "Zr", "Zr", "Zr", "Zr", "Zr", "Zr", "Zr", "Zr", "Zr", "Zr", "Zr", "Zr", "Zr", "Zr", "Zr", "Zr", "Zr", "Zr", "Zr", "Zr", "Zr", "Zr", "Zr", "Zr"], "positions_angstrom": [[-10.188, 4.409, 5.5], [-6.113, 4.409, 5.5], [-2.037, 4.409, 5.5], [-14.263, 4.409, 5.5], [-12.226, 0.003, 5.627], [-8.151, 0.003, 5.627], [-4.076, 0.003, 5.627], [-0.001, 0.003, 5.627], [-10.187, 1.361, 5.502], [-6.112, 1.361, 5.502], [-2.037, 1.361, 5.502], [-14.263, 1.361, 5.502], [-12.226, 1.444, 7.546], [-8.151, 1.444, 7.546], [-4.076, 1.444, 7.546], [-0.001, 1.444, 7.546], [-10.191, 2.885, 7.472], [-6.116, 2.885, 7.472], [-2.04, 2.885, 7.472], [-14.266, 2.885, 7.472], [-12.226, 4.322, 7.543], [-8.151, 4.322, 7.543], [-4.076, 4.322, 7.543], [-0.001, 4.322, 7.543], [-10.188, 4.322, 9.581], [-6.113, 4.322, 9.581], [-2.038, 4.322, 9.581], [-14.264, 4.322, 9.581], [-12.226, 0.0, 9.581], [-8.151, 0.0, 9.581], [-4.075, 0.0, 9.581], [0.0, 0.0, 9.581], [-10.188, 1.441, 9.581], [-6.113, 1.441, 9.581], [-2.038, 1.441, 9.581], [-14.264, 1.441, 9.581], [-12.093, 1.424, 11.708], [-8.152, 1.416, 11.819], [-4.212, 1.426, 11.708], [-16.305, 1.469, 11.571], [-10.188, 2.922, 11.556], [-6.119, 2.924, 11.556], [-2.039, 2.838, 11.568], [-14.27, 2.836, 11.568], [-12.352, 4.327, 11.703], [-8.154, 4.292, 11.573], [-3.957, 4.33, 11.702], [-16.305, 4.331, 11.796], [-10.241, 4.378, 13.481], [-6.069, 4.384, 13.482], [-1.862, 4.371, 14.376], [-14.467, 4.363, 14.381], [-12.223, 5.752, 13.7], [-8.158, 5.551, 13.676], [-4.089, 5.756, 13.702], [-0.008, 5.933, 13.652], [-10.028, 1.295, 14.438], [-6.296, 1.299, 14.444], [-2.095, 1.334, 13.466], [-14.215, 1.326, 13.462], [-1.696, 10.107, 16.529], [-0.008, 6.971, 17.18], [-4.872, 10.079, 17.111], [-3.249, 7.062, 17.113], [-8.162, 10.023, 17.188], [-6.452, 7.09, 16.597], [-11.44, 10.074, 17.103], [-9.872, 7.093, 16.592], [-14.623, 10.099, 16.531], [-13.065, 7.058, 17.117], [-1.696, 6.016, 19.479], [-0.012, 9.041, 19.366], [-4.978, 6.157, 19.476], [-3.195, 8.988, 19.442], [-8.161, 6.244, 19.399], [-6.479, 8.973, 19.468], [-11.337, 6.146, 19.474], [-9.845, 8.968, 19.467], [-14.623, 6.019, 19.48], [-13.122, 8.994, 19.438], [-1.637, 9.989, 22.05], [-0.007, 7.107, 22.05], [-4.897, 9.989, 22.05], [-3.267, 7.107, 22.05], [-8.158, 9.989, 22.05], [-6.528, 7.107, 22.05], [-11.418, 9.989, 22.05], [-9.788, 7.107, 22.05], [-14.678, 9.989, 22.05], [-13.048, 7.107, 22.05], [-1.637, 6.147, 24.619], [-0.007, 9.028, 24.619], [-4.898, 6.147, 24.619], [-3.267, 9.028, 24.619], [-8.158, 6.147, 24.619], [-6.528, 9.028, 24.619], [-11.418, 6.147, 24.619], [-9.788, 9.028, 24.619], [-14.678, 6.147, 24.619], [-13.048, 9.028, 24.619]]}, "structure_relaxed_by_DFT": {"cell_angstrom": [[0.0, 5.763, 0.0], [-16.301, 0.0, 0.0], [0.0, 0.0, 30.119]], "elements": ["F", "F", "F", "F", "Sr", "Sr", "Sr", "Sr", "F", "F", "F", "F", "F", "F", "F", "F", "Sr", "Sr", "Sr", "Sr", "F", "F", "F", "F", "F", "F", "F", "F", "Sr", "Sr", "Sr", "Sr", "F", "F", "F", "F", "F", "F", "F", "F", "Sr", "Sr", "Sr", "Sr", "F", "F", "F", "F", "F", "F", "F", "F", "Sr", "Sr", "Sr", "Sr", "F", "F", "F", "F", "Zr", "Zr", "Zr", "Zr", "Zr", "Zr", "Zr", "Zr", "Zr", "Zr", "Zr", "Zr", "Zr", "Zr", "Zr", "Zr", "Zr", "Zr", "Zr", "Zr", "Zr", "Zr", "Zr", "Zr", "Zr", "Zr", "Zr", "Zr", "Zr", "Zr", "Zr", "Zr", "Zr", "Zr", "Zr", "Zr", "Zr", "Zr", "Zr", "Zr"], "positions_angstrom": [[-10.188, 4.409, 5.5], [-6.113, 4.409, 5.5], [-2.037, 4.409, 5.5], [-14.263, 4.409, 5.5], [-12.226, 0.003, 5.627], [-8.151, 0.003, 5.627], [-4.076, 0.003, 5.627], [-0.001, 0.003, 5.627], [-10.187, 1.361, 5.502], [-6.112, 1.361, 5.502], [-2.037, 1.361, 5.502], [-14.263, 1.361, 5.502], [-12.226, 1.444, 7.546], [-8.151, 1.444, 7.546], [-4.076, 1.444, 7.546], [-0.001, 1.444, 7.546], [-10.191, 2.885, 7.472], [-6.116, 2.885, 7.472], [-2.04, 2.885, 7.472], [-14.266, 2.885, 7.472], [-12.226, 4.322, 7.543], [-8.151, 4.322, 7.543], [-4.076, 4.322, 7.543], [-0.001, 4.322, 7.543], [-10.188, 4.322, 9.581], [-6.113, 4.322, 9.581], [-2.038, 4.322, 9.581], [-14.264, 4.322, 9.581], [-12.226, 0.0, 9.581], [-8.151, 0.0, 9.581], [-4.075, 0.0, 9.581], [0.0, 0.0, 9.581], [-10.188, 1.441, 9.581], [-6.113, 1.441, 9.581], [-2.038, 1.441, 9.581], [-14.264, 1.441, 9.581], [-12.098, 1.423, 11.656], [-8.152, 1.39, 11.732], [-4.207, 1.423, 11.656], [-16.303, 1.502, 11.524], [-10.187, 2.894, 11.6], [-6.117, 2.895, 11.6], [-2.038, 2.857, 11.613], [-14.266, 2.856, 11.613], [-12.345, 4.323, 11.649], [-8.152, 4.252, 11.517], [-3.958, 4.323, 11.649], [-16.303, 4.354, 11.719], [-10.236, 4.467, 13.352], [-6.07, 4.469, 13.351], [-1.865, 4.313, 14.263], [-14.444, 4.312, 14.262], [-12.221, 5.744, 13.683], [-8.153, 5.557, 13.621], [-4.086, 5.745, 13.684], [-0.003, 5.927, 13.614], [-10.025, 1.357, 14.303], [-6.283, 1.358, 14.304], [-2.092, 1.236, 13.331], [-14.215, 1.233, 13.329], [-1.688, 10.016, 16.418], [-0.006, 6.952, 17.116], [-4.87, 10.074, 17.075], [-3.257, 7.092, 17.059], [-8.157, 10.063, 17.097], [-6.494, 7.25, 16.449], [-11.446, 10.074, 17.075], [-9.819, 7.248, 16.448], [-14.623, 10.016, 16.416], [-13.055, 7.095, 17.058], [-1.728, 5.945, 19.353], [-0.006, 9.062, 19.207], [-5.047, 6.177, 19.339], [-3.122, 8.981, 19.32], [-8.157, 6.258, 19.259], [-6.467, 8.917, 19.338], [-11.268, 6.176, 19.339], [-9.849, 8.916, 19.338], [-14.586, 5.946, 19.352], [-13.192, 8.982, 19.322], [-1.637, 10.012, 21.931], [-0.007, 7.13, 21.931], [-4.897, 10.012, 21.931], [-3.267, 7.13, 21.931], [-8.157, 10.012, 21.931], [-6.527, 7.13, 21.931], [-11.417, 10.012, 21.931], [-9.787, 7.13, 21.931], [-14.678, 10.012, 21.931], [-13.048, 7.13, 21.931], [-1.637, 6.17, 24.5], [-0.007, 9.051, 24.5], [-4.897, 6.17, 24.5], [-3.267, 9.051, 24.5], [-8.157, 6.17, 24.5], [-6.527, 9.051, 24.5], [-11.417, 6.17, 24.5], [-9.787, 9.051, 24.5], [-14.678, 6.17, 24.5], [-13.048, 9.051, 24.5]]}, "notes_on_the_results": {"warnings": ["The ceramic's top, from which the height is taken, is at its highest F, and 0.66 Å above the bare face's. Of the atoms in its outer 1 Å, 4 of 8 F have risen by 0.63 to 0.67 Å, 2 of 4 Sr have risen by 0.16 Å and 4 of 8 F have sunk by 0.29 to 0.31 Å. The rest have kept their heights within 0.1 Å."]}, "run_times": ["search of a film's placings with PET-MAD (100 atoms): 97 s on 16 vCPUs (AMD EPYC).", "r²SCAN+rVV10 relaxation of a slab, 5 runs (40 to 100 atoms): 33 to 1,791 s each on 16 vCPUs (AMD EPYC, Intel Xeon).", "r²SCAN+rVV10 levels of a slab (100 atoms): 60 s on 16 vCPUs (AMD EPYC)."]}